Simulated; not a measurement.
{"formula": "LaCu4P3", "space_group": "P4/mmm", "property": "electric field gradients and quadrupole couplings", "method": {"name": "r²SCAN", "program": "dft", "known_error": "In our tests on 74 crystals, 83 quadrupole couplings of various elements lay typically 10% from the measured ones, and within 25% four times in five, though small ones can be far off."}, "notes": ["The gradients are for atoms at rest. Vzz is the tensor's principal value of largest size. A coupling is the size of eQVzz/h, for the isotope's tabulated quadrupole moment Q (Stone, IAEA, INDC(NDS)-0833, 2021). A site's number counts its element's sites in the structure's order."], "caution": "Some of these results are doubtful; see the notes after them.", "values": {"sites": {"La": {"Vzz_1e21_V_per_m2": 3.46, "asymmetry": 0.0, "isotope": "139La", "quadrupole_coupling_size_MHz": 17.2, "highest_NQR_line_MHz": 3.69}, "Cu": {"Vzz_1e21_V_per_m2": -1.77, "asymmetry": 0.59, "Vzz_axis": "at right angles to c", "isotope": "63Cu", "quadrupole_coupling_size_MHz": 9.43, "highest_NQR_line_MHz": 4.98}, "P1": {"Vzz_1e21_V_per_m2": 1.2, "asymmetry": 0.0}, "P2": {"Vzz_1e21_V_per_m2": 2.11, "asymmetry": 0.0}}}, "structure": {"cell": {"a": 3.871, "c": 8.427}, "sites": [["La", "1a", 0, 0, 0], ["Cu", "4i", 0, 0.5, 0.3377], ["P", "1b", 0, 0, 0.5], ["P", "2h", 0.5, 0.5, 0.1832]], "relaxed_in": "r²SCAN", "starting_structure": "a calculated one from the Alexandria database"}, "ground_state": {"method": "r²SCAN", "program": "dft", "energy_above_hull_meV_per_atom": 10, "magnetic_order": "none"}, "notes_on_the_results": {"notes": ["By Löwdin's projections, Cu's d orbitals hold 9.70 electrons, and dxy + dx²−y² − (dxz + dyz)/2 − dz² is −0.01, with z along the axis of Vzz. These counts move charge from anions to cations, so they compare only between sites with like neighbours, and to about 0.03 electron. A positive imbalance makes Vzz more positive, but uneven p orbitals, which aren't counted, often outweigh it.", "At La, P1 and P2, a coarser mesh of k-points may change the gradient by up to a quarter, or by 0.04 × 10²¹ V/m² where it is small."]}, "run_times": {"this_property": ["r²SCAN single point with electric field gradients (8 atoms, 3,150 k-points): 15 s on 16 vCPUs (AMD EPYC).", "r²SCAN single point with electric field gradients (8 atoms, 1,440 k-points): 26 s on 4 vCPUs (AMD EPYC).", "r²SCAN single point (8 atoms, 648 k-points): 22 s on 4 vCPUs (AMD EPYC).", "Together these used 7.2 vCPU-minutes."]}}